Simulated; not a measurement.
{"formula": "K2NaYCl6", "space_group": "P2_1/c", "property": "spin–orbit splittings at the band edges", "method": {"name": "r²SCAN with spin–orbit coupling", "program": "dft", "known_error": "In our tests on 11 semiconductors with no atom heavier than tellurium, r²SCAN's split-off energies were typically 5% under the measured ones (in Carrier and Wei, arXiv:cond-mat/0403409), while its gaps are usually too narrow, and its spin splittings have had only one test against measurement (Sakano et al., arXiv:1205.3005)."}, "notes": ["The bands, and so the gap, were made self-consistent with spin–orbit coupling, with no atom moved.", "The crystal has an inversion, which with time reversal keeps every level twofold, so no band's spins are split.", "The remaining notes are on the crystal's structure and ground state.", "The gap of a halide in r²SCAN+rVV10 is typically 25 to 35% too narrow, by our tests."], "caution": "The crystal's structure or ground state is in some doubt; see the notes after the results.", "structure": {"cell": {"a": 7.093, "b": 7.534, "c": 12.394, "beta": 124.11}, "sites": [["K", "4e", 0.2224, 0.0764, 0.7487], ["Na", "2a", 0, 0, 0], ["Y", "2d", 0.5, 0, 0.5], ["Cl", "4e", 0.147, 0.1896, 0.4497], ["Cl", "4e", 0.2637, 0.7049, 0.4479], ["Cl", "4e", 0.3572, 0.0272, 0.2542]], "relaxed_in": "r²SCAN+rVV10", "starting_structure": "a calculated one from the Alexandria database"}, "values": {"r²SCAN_gap_without_the_coupling_eV": 5.93, "r²SCAN_gap_with_the_coupling_eV": 5.91, "valence_top_at": "Γ", "conduction_bottom_at": "Γ", "valence_spin_splitting_meV": 0, "valence_spin_splitting_coefficient_α_eV_Å": 0, "conduction_spin_splitting_meV": 0, "conduction_spin_splitting_coefficient_α_eV_Å": 0}, "ground_state": {"method": "r²SCAN+rVV10", "program": "dft", "energy_above_hull_meV_per_atom": 12, "magnetic_order": "none"}, "notes_on_the_results": {"notes": ["Without the coupling, neither edge is a threefold level that lies clear of the other bands, so no split-off energy is given.", "The remaining notes are on the crystal's structure and ground state.", "Learned potentials relaxed some other structures of this formula and put them higher, and DFT didn't calculate them, so one may still be lower."]}, "run_times": {"this_property": ["r²SCAN single point (20 atoms, 24 k-points): 23 s on 4 vCPUs (Intel Xeon).", "r²SCAN single point (20 atoms, 72 k-points): 24 s on 16 vCPUs (Intel Xeon).", "r²SCAN single point with band energies, 2 runs (20 atoms, 24 k-points): 8 s (bands at 36 k-points) and 30 s (bands at 54 k-points) on 16 vCPUs.", "r²SCAN+SOC single point with band energies (20 atoms, 24 k-points, with a search for the band edges over many further k-points): 17 s on 16 vCPUs (AMD EPYC).", "Together these used 23 vCPU-minutes."]}}